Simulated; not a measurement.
{"material": "amorphous SiO₂/largely crystalline HfO₂ with an oxide layer of 50% Ge and 50% V, at 3.6×10¹⁴ cations/cm²", "family": "thinner and thicker dipole layers between amorphous silica and largely crystalline hafnia", "design": {"dopant": "V", "codopant": "Ge", "share": 50, "cations": 4}, "added_cations_1e14_per_cm2": {"Ge": 1.81, "V": 1.81}, "method": "Learned potentials made this structure. NEP89 quenched the two films, and PET-MAD relaxed them, and then, with every mass set to 25 u, melted the middle of the stack at 5000 K, held it at 3200 K for 4.5 ps, cooled it to 1400 K in 9 ps and then to 100 K, and relaxed it. r²SCAN at 500 eV (PAW, Γ point, dipole correction) then relaxed it for up to 12 steps, towards 0.12 eV/Å. Atoms tagged 0 stayed where the potentials put them, and those tagged 2 moved as one body. The undoped stacks' and crystalline oxides' values were calculated beforehand in the DFT code, with the same PAW files. A threshold shift is the vacuum step of a blank, which is the same stack with a layer of HfO₂, less this stack's. The blank's layer has as many cations as this one. What HSE06 adds to the blank is taken from a blank with eight. No cell was tested for whether bonds still join the silica to the hafnia.", "check_against_measurements": "At this dose the method failed its check. With La, Al and Y, mean shifts from the blank were 0.165 V off, where predicting no shift gives 0.166, though the three came out in the measured order. From the stack with no layer, which wasn't the check's zero, they were 0.05 V off. The measured values were interpolated or scaled from other doses, and the other elements and quantities are unchecked at this one. No measured shift was compared for Ge. No measured shift was compared for V.", "limits": "There is no silicon channel, gate metal or fixed charge, and the layer was put at the interface by hand. The potentials have no explicit long-range electrostatics. PET-MAD's energies favour large dipoles more than r²SCAN's do, so it probably exaggerates differences between layers. The slab's free faces can set its gap. The melt's height is fixed by an assumed volume for each oxide, which the added thickness mostly repeats.", "note": "This is one small glass. Its step scatters from glass to glass by 0.6 to 1.2 V, depending on the layer, so only the mean of many is a prediction. A state's shares are as the DFT code divides it among the atoms, and another division would give other shares.", "zero_of_the_shifts": "The blank only adds HfO₂ to HfO₂, which should shift nothing, yet its vacuum step lies 0.21 ± 0.05 V from that of the stack with no layer, for an unknown cause. So the zero of these shifts is unsure by about that much, and those from the blank were mostly more negative than the measured ones. This layer's mean shift is negative from the blank and positive from the stack with no layer, so the calculation doesn't show which way it moves a threshold.", "threshold_shift_of_all_cells_V": {"mean": -0.14, "standard_error": 0.072, "cells": 121, "mean_from_the_stack_with_no_layer": 0.063}, "r2SCAN": {"vacuum_step_hafnia_less_silica_eV": -1.226, "slab_gap_eV": 2.628, "highest_filled_state_shares": {"O": 0.95, "Si": 0.0, "Hf": 0.04, "V": 0.01, "Ge": 0.0}, "lowest_empty_state_shares": {"O": 0.23, "Si": 0.0, "Hf": 0.03, "V": 0.73, "Ge": 0.01}, "threshold_shift_V": 0.465, "largest_force_left_eV_per_angstrom": 0.193, "dopants": {"Ge": {"effective_coordination_number": 3.92, "oxygen_bond_angstrom": 1.746, "share_of_its_oxygens_on_Si": 0.25, "share_of_its_oxygens_on_Hf": 0.75}, "V": {"effective_coordination_number": 3.43, "oxygen_bond_angstrom": 1.724, "share_of_its_oxygens_on_Si": 0.33, "share_of_its_oxygens_on_Hf": 0.56}}, "Si_O_Si_bridges": 44, "oxygens_on_one_Si": 9, "O_O_bonds": 0}, "structure_from_the_learned_potentials": {"cell_angstrom": [10.5, 10.5, 28.0], "elements": "O Si O O O Si Si Si Si O O Si O O Si O O Si O O O Si O O O O O Si Si Si O O O O O Si O Si O Si O O O Si Si O O O Si Si O O Si O Si O O O O O O Si O O Si O O O O O O Si Hf O O Hf O Hf O Hf O O Hf O Hf O O O O O Hf Hf Hf O O Hf O O O Hf O Hf O Hf O O O O Hf Hf Hf Hf O Hf O O O Hf O O O O O Hf O Hf O O O O Hf O O O O Hf O O O O O Hf O O O V O O V Ge O Ge O O O O O", "tags": "0001011010000111101011011110001101000101110000011001111010000110010101112222112111222211111122212211222211112211122221122121221111122111212222111111111111111", "positions_angstrom": [[9.705, 2.914, 5.234], [5.353, 4.503, 6.645], [2.316, 9.972, 5.758], [5.853, 3.782, 10.6], [0.91, 6.389, 7.574], [0.019, 8.691, 12.95], [5.887, 0.075, 11.611], [0.956, 6.766, 5.975], [2.054, 7.193, 11.567], [6.154, 0.969, 7.84], [7.594, 1.298, 5.672], [10.492, 2.656, 8.384], [0.578, 3.699, 7.288], [8.088, 8.484, 10.028], [4.682, 2.662, 10.82], [1.601, 7.26, 10.004], [2.162, 10.296, 10.153], [9.18, 1.547, 6.01], [5.285, 10.14, 10.121], [6.654, 5.392, 6.265], [0.728, 4.531, 11.448], [2.377, 9.977, 11.707], [1.204, 1.643, 8.762], [0.827, 9.952, 12.257], [7.506, 0.188, 11.324], [5.294, 1.584, 11.856], [8.61, 4.541, 11.814], [7.882, 5.614, 7.271], [3.874, 9.891, 6.295], [2.011, 6.292, 8.76], [0.702, 7.304, 12.483], [6.64, 6.216, 10.032], [5.508, 2.968, 6.128], [2.89, 5.841, 11.797], [10.183, 0.298, 5.661], [0.75, 9.684, 6.224], [4.953, 0.424, 5.592], [8.032, 6.966, 9.557], [9.308, 1.839, 7.609], [2.3, 4.535, 11.012], [9.947, 10.367, 10.072], [3.277, 3.308, 11.36], [0.666, 5.363, 5.152], [6.073, 1.426, 6.274], [3.725, 6.947, 6.457], [9.153, 5.271, 6.426], [5.13, 4.514, 8.266], [2.268, 4.82, 9.4], [9.776, 4.659, 10.7], [10.303, 4.247, 5.967], [4.221, 5.457, 6.0], [9.851, 3.425, 9.65], [0.853, 0.092, 9.21], [9.07, 8.918, 12.325], [6.296, 4.746, 9.391], [3.804, 10.355, 7.859], [4.991, 0.306, 15.915], [2.442, 7.147, 5.521], [4.506, 8.368, 6.22], [0.769, 9.697, 7.857], [0.193, 8.203, 5.758], [8.694, 9.68, 10.909], [9.54, 0.355, 15.914], [7.91, 7.113, 7.921], [4.909, 0.551, 8.809], [2.981, 8.483, 11.898], [7.689, 4.542, 8.492], [4.327, 1.938, 9.42], [3.37, 6.848, 8.054], [5.45, 9.637, 12.861], [9.375, 6.096, 9.997], [5.692, 1.637, 16.672], [0.936, 6.582, 22.41], [0.928, 2.58, 20.841], [0.936, 5.105, 21.026], [4.434, 1.328, 22.422], [9.607, 1.371, 18.595], [0.945, 7.155, 18.774], [2.686, 5.432, 22.842], [10.356, 10.14, 17.726], [2.311, 0.011, 15.57], [9.828, 6.107, 15.861], [6.184, 3.991, 21.316], [6.186, 0.18, 22.848], [0.933, 1.325, 22.421], [7.932, 10.359, 21.027], [4.205, 8.618, 16.809], [2.612, 3.64, 19.097], [2.736, 6.552, 19.128], [1.962, 5.552, 15.04], [5.226, 8.974, 14.789], [3.286, 10.407, 17.381], [7.935, 6.581, 22.412], [4.431, 7.829, 20.834], [0.934, 10.36, 21.02], [9.323, 2.346, 15.417], [2.683, 2.622, 22.796], [7.93, 2.581, 20.836], [8.284, 3.451, 16.953], [4.286, 7.624, 18.604], [6.187, 7.871, 22.789], [7.934, 1.33, 22.42], [4.435, 10.356, 21.033], [2.684, 3.99, 21.32], [1.054, 8.581, 17.42], [8.309, 2.471, 13.73], [4.77, 5.634, 17.61], [7.446, 6.366, 17.324], [6.184, 9.243, 21.317], [9.684, 9.246, 21.306], [7.946, 7.921, 18.716], [0.861, 2.746, 18.569], [7.198, 1.375, 15.725], [4.435, 6.576, 22.417], [2.678, 7.874, 22.787], [9.677, 2.626, 22.798], [7.93, 7.831, 20.827], [4.501, 3.737, 18.336], [4.182, 1.75, 17.669], [9.686, 5.436, 22.84], [4.434, 5.105, 21.027], [6.294, 3.802, 19.203], [9.685, 7.876, 22.777], [6.111, 5.525, 15.976], [4.431, 2.577, 20.837], [2.683, 9.242, 21.312], [7.302, 5.034, 14.435], [9.637, 3.837, 19.174], [0.794, 5.365, 17.646], [1.508, 0.872, 18.016], [9.181, 5.2, 17.598], [9.686, 0.182, 22.838], [6.185, 5.43, 22.84], [3.107, 9.281, 19.088], [6.109, 8.522, 19.138], [7.906, 2.449, 18.764], [2.68, 0.179, 22.841], [0.448, 3.189, 16.579], [7.934, 5.108, 21.024], [0.937, 7.83, 20.823], [6.181, 2.622, 22.791], [9.683, 3.993, 21.321], [6.564, 1.238, 18.049], [5.511, 3.34, 16.452], [5.327, 7.0, 14.993], [1.446, 0.173, 14.144], [7.16, 9.06, 14.95], [0.385, 9.146, 14.448], [0.649, 4.996, 15.718], [7.848, 10.258, 15.941], [9.708, 9.025, 19.269], [8.474, 4.179, 13.494], [8.254, 9.4, 17.399], [10.063, 4.097, 14.404], [2.867, 0.411, 12.941], [0.545, 1.53, 14.237], [9.437, 6.534, 19.031]]}, "structure_after_r2SCAN": {"cell_angstrom": [10.5, 10.5, 28.0], "elements": "O Si O O O Si Si Si Si O O Si O O Si O O Si O O O Si O O O O O Si Si Si O O O O O Si O Si O Si O O O Si Si O O O Si Si O O Si O Si O O O O O O Si O O Si O O O O O O Si Hf O O Hf O Hf O Hf O O Hf O Hf O O O O O Hf Hf Hf O O Hf O O O Hf O Hf O Hf O O O O Hf Hf Hf Hf O Hf O O O Hf O O O O O Hf O Hf O O O O Hf O O O O Hf O O O O O Hf O O O V O O V Ge O Ge O O O O O", "tags": "0001011010000111101011011110001101000101110000011001111010000110010101112222112111222211111122212211222211112211122221122121221111122111212222111111111111111", "positions_angstrom": [[9.705, 2.914, 5.234], [5.353, 4.503, 6.645], [2.316, 9.972, 5.758], [5.871, 3.823, 10.593], [0.91, 6.389, 7.574], [0.283, 8.87, 13.013], [6.003, 0.102, 11.595], [0.956, 6.766, 5.975], [2.173, 7.242, 11.54], [6.154, 0.969, 7.84], [7.594, 1.298, 5.672], [10.492, 2.656, 8.384], [0.578, 3.699, 7.288], [8.249, 8.428, 10.154], [4.744, 2.672, 10.828], [1.619, 7.258, 10.005], [2.256, 10.254, 10.013], [9.18, 1.547, 6.01], [5.316, 10.155, 10.132], [6.654, 5.392, 6.265], [0.806, 4.554, 11.406], [2.604, 10.013, 11.542], [1.204, 1.643, 8.762], [1.122, 10.085, 12.269], [7.611, 0.191, 11.279], [5.474, 1.634, 11.821], [8.752, 4.616, 11.826], [7.882, 5.614, 7.271], [3.874, 9.891, 6.295], [2.011, 6.292, 8.76], [0.876, 7.45, 12.508], [6.693, 6.234, 10.032], [5.508, 2.968, 6.128], [2.981, 5.869, 11.748], [10.183, 0.298, 5.661], [0.75, 9.684, 6.224], [4.953, 0.424, 5.592], [8.096, 6.964, 9.556], [9.308, 1.839, 7.609], [2.381, 4.555, 10.993], [10.048, 10.374, 10.106], [3.343, 3.326, 11.368], [0.666, 5.363, 5.152], [6.073, 1.426, 6.274], [3.725, 6.947, 6.457], [9.153, 5.271, 6.426], [5.13, 4.514, 8.266], [2.308, 4.82, 9.378], [9.859, 4.677, 10.654], [10.303, 4.247, 5.967], [4.221, 5.457, 6.0], [9.867, 3.404, 9.658], [0.896, 0.092, 9.19], [9.313, 9.108, 12.43], [6.304, 4.775, 9.386], [3.804, 10.355, 7.859], [5.552, 0.407, 16.029], [2.442, 7.147, 5.521], [4.506, 8.368, 6.22], [0.769, 9.697, 7.857], [0.193, 8.203, 5.758], [8.828, 9.688, 10.97], [9.993, 0.64, 15.776], [7.91, 7.113, 7.921], [4.909, 0.551, 8.809], [3.159, 8.51, 11.762], [7.689, 4.542, 8.492], [4.338, 1.93, 9.446], [3.37, 6.848, 8.054], [5.637, 9.677, 12.867], [9.45, 6.074, 9.905], [6.2, 1.804, 16.71], [1.603, 6.897, 22.305], [1.595, 2.895, 20.737], [1.603, 5.42, 20.921], [5.101, 1.643, 22.317], [10.234, 1.671, 18.488], [1.61, 7.614, 18.628], [3.353, 5.746, 22.737], [10.863, 10.46, 17.552], [3.201, -0.213, 15.172], [10.339, 6.484, 15.597], [6.85, 4.306, 21.211], [6.853, 0.494, 22.744], [1.599, 1.64, 22.317], [8.599, 10.673, 20.923], [4.708, 8.705, 16.787], [3.213, 3.949, 18.996], [3.314, 6.863, 19.088], [2.432, 6.156, 14.67], [5.622, 9.082, 14.834], [3.753, 10.524, 17.263], [8.601, 6.896, 22.308], [5.098, 8.143, 20.73], [1.601, 10.675, 20.916], [10.059, 2.646, 15.436], [3.35, 2.936, 22.692], [8.596, 2.896, 20.732], [8.9, 3.75, 16.88], [4.941, 7.792, 18.562], [6.854, 8.186, 22.685], [8.6, 1.644, 22.316], [5.102, 10.671, 20.928], [3.351, 4.304, 21.216], [1.802, 9.104, 17.285], [9.018, 2.609, 13.78], [5.409, 5.84, 17.688], [8.127, 6.563, 17.303], [6.851, 9.558, 21.213], [10.35, 9.56, 21.202], [8.588, 8.159, 18.603], [1.504, 2.985, 18.492], [7.638, 1.629, 15.732], [5.102, 6.891, 22.312], [3.345, 8.189, 22.682], [10.343, 2.94, 22.693], [8.597, 8.146, 20.722], [5.132, 3.888, 18.356], [4.696, 1.92, 17.653], [10.352, 5.751, 22.735], [5.1, 5.42, 20.922], [6.978, 4.112, 19.134], [10.351, 8.191, 22.672], [6.741, 5.679, 16.043], [5.098, 2.892, 20.732], [3.35, 9.557, 21.208], [7.894, 5.159, 14.502], [10.338, 4.152, 19.073], [1.472, 6.005, 17.326], [2.051, 1.221, 17.639], [9.954, 5.479, 17.488], [10.352, 0.496, 22.733], [6.851, 5.744, 22.736], [3.715, 9.551, 19.034], [6.763, 8.751, 19.023], [8.504, 2.761, 18.658], [3.346, 0.494, 22.736], [0.996, 3.755, 16.593], [8.6, 5.423, 20.92], [1.603, 8.145, 20.719], [6.848, 2.937, 22.686], [10.349, 4.308, 21.216], [7.119, 1.534, 18.104], [6.042, 3.536, 16.482], [5.936, 7.132, 15.06], [2.034, 0.246, 14.036], [7.576, 9.339, 14.845], [0.786, 9.363, 14.466], [1.218, 5.509, 15.454], [8.304, 10.522, 15.818], [10.38, 9.313, 19.12], [9.01, 4.328, 13.504], [8.838, 9.625, 17.249], [10.683, 4.366, 14.272], [3.205, 0.555, 12.616], [1.386, 1.691, 14.487], [10.166, 6.845, 18.903]]}, "run_times": ["melt and quench of 2 cells with the learned potential PET-MAD, 64 runs (157 atoms): 1,964 to 4,456 s each on 4 vCPUs (AMD EPYC, Intel Xeon).", "r²SCAN relaxation, 128 runs (157 atoms): 90 to 927 s each on 16 vCPUs (AMD EPYC, Intel Xeon).", "HSE06 single point, 4 runs (157 atoms): 409 to 701 s each on 16 vCPUs (AMD EPYC)."]}